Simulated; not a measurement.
{"formula": "Sr2NiIn2Sn4", "space_group": "I4/mmm", "property": "Mössbauer parameters", "of": {"nucleus": "119Sn"}, "method": {"name": "r²SCAN", "program": "dft", "known_error": "In our tests its isomer shifts missed 27 measured ones by 0.12 mm/s on average, and its splittings were typically a quarter off, and too large for tin(II)."}, "notes": ["The parameters are for atoms at rest. Velocities are for the γ ray of 23.87 keV. The splitting has the sign of eQVzz, for the excited level's tabulated quadrupole moment Q of −132 mb (Stone, IAEA, INDC(NDS)-0833, 2021).", "The isomer shift is against CaSnO₃ or SnO₂, from the density at the nucleus by a straight line that is fitted to the measured shifts of 27 sites. How well it ranks similar crystals hasn't been tested.", "Spin–orbit coupling is left out, which can move the gradients at and beside In and Sn. In our tests it moved some heavy elements' by next to nothing, and Bi's in Bi₂Se₃ by over half."], "structure": {"cell": {"a": 6.987, "c": 9.628}, "sites": [["Sr", "4d", 0, 0.5, 0.25], ["Ni", "2a", 0, 0, 0], ["In", "4e", 0, 0, 0.2742], ["Sn", "8h", 0.2656, 0.2656, 0]], "relaxed_in": "r²SCAN", "starting_structure": "a calculated one from the Alexandria database"}, "values": {"sites": {"Sn": {"isomer_shift_mm_per_s": 2.38, "quadrupole_splitting_mm_per_s": 0.43, "Vzz_1e21_V_per_m2": -4.96, "asymmetry": 0.52, "Vzz_axis": "along c"}}}, "ground_state": {"method": "r²SCAN", "program": "dft", "energy_above_hull_meV_per_atom": 113, "magnetic_order": "none"}, "notes_on_the_results": {"notes": ["By Löwdin's projections, Sn's valence shell holds 1.45 s and 2.57 p electrons, of which the p orbital along the axis of Vzz holds 0.90 electrons, and the two across it 0.84 each on average. These counts move charge from anions to cations, so they compare only between sites with like neighbours, and to about 0.03 electron. In our tests an imbalance of under 0.2 electron followed the gradient poorly. In a few test crystals an s electron was worth about +3.6 mm/s of shift, and a p electron −0.4."]}, "run_times": {"this_property": ["r²SCAN single point with electric field gradients (9 atoms, 12×12×12 k-mesh): 22 s on 16 vCPUs (Intel Xeon).", "r²SCAN single point with electric field gradients (9 atoms, 9×9×9 k-mesh): 40 s on 4 vCPUs (Intel Xeon).", "r²SCAN single point (9 atoms, 7×7×7 k-mesh): 28 s on 4 vCPUs (Intel Xeon).", "Together these used 10 vCPU-minutes."]}}